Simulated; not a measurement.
{"property": "binding of a point defect to a dislocation", "host": "Ge", "host_structure": "diamond-cubic", "dislocation": "90° Shockley partial", "burgers_vector": "1/6⟨112⟩, 2.32 Å long", "line": "⟨110⟩", "glide_plane": "{111}", "form": "glide set, with the double-period reconstruction", "defect": "Hf in place of Ge", "series": ["Substitutes for Ge, and its vacancy, at the 90° Shockley partial (double period) in Ge, by defect", "Hf in place of Ge at the dislocations of Ge, by dislocation", "Substitutional Hf at the 90° Shockley partial (double period) in diamond-cubic elements, by host"], "definition": "The defect's energy in the perfect crystal less that at its best place found at the core, each over the same cell without it, so that a positive value means attraction. The defect is defined by the atoms added and removed, and may take any shape. The main value has the Fermi level at the middle of each method's own gap, and on each side the charge that HSE06 makes stable there, among those found. The cores' own bands keep their filling.", "cell": "A periodic cell of 576 atoms, 16.1 Å long along the line, has two straight dislocations of opposite sign, joined by a ribbon of intrinsic stacking fault. Each lies 20 Å from the nearest other, and the cell was strained to cancel its mean stress, except along the line. One dislocation takes the defect.", "method": "Plane-wave PAW DFT in our DFT code, at 0 K, with no vibrations or spin–orbit coupling. Every run has a cutoff of 330 eV (the middle of its fade, and below the program's default for many elements), with our DFT code's larger frozen core for Ge, and Gaussian smearing of 0.01 eV. r²SCAN relaxed the structures, at its own lattice. The values in HSE06 and a dielectric-dependent r²SCAN hybrid (5.6% exact exchange, which is 1/ε∞ in r²SCAN) are single points on those. Each supercell's energy follows our DFT code's search for lower electronic states, magnetic ones included. The reference is a perfect supercell of 576 atoms with the same length along the line. Forces are under 0.02 eV/Å, at the k-point (¼, ¼, ¼). Charged cells have Kumagai and Oba's correction, with r²SCAN's static permittivity (a mean of 17.7), and the two cells are aligned by the potential at the atoms farthest from the cores. A charge counts only where our own test finds its carriers bound to the defect, and not spread through the cell or along a core. A carrier that only a hybrid's own relaxation would trap is missed.", "search": "At the core the learned potential PET-MAD made 79 relaxations, from unlike sites and from random leaps. At each charge of the main search another learned potential relaxed 59 starts. DFT relaxed 20 structures: the lowest of those and some sites picked for their strain or bonding, and at other charges its own lowest and some with a bond opened. The perfect crystal was searched likewise, with 7 in DFT.", "known_errors": "This kind of calculation missed its small check against measurements. In Si, r²SCAN binds neutral O 44% and neutral B 90% more strongly than measured, and neutral Au 53% more weakly, though measurements average over sites. A weaker check of sites, mostly against images of nitride alloys, passed with 9 of 10: in eight cases in GaN, AlN and diamond (four from one experiment) r²SCAN puts the solute on the observed side of the core, as its size alone would, and in GaN it picks the dislocation that gathers more Al, but not the one that gathers more Mg. Binding energies in other hosts, and the charge levels, are unchecked. In 15 repeats, a cell with 1.8 times the atoms changed r²SCAN's binding by 0.025 eV (3%) on average, and by up to 0.08 eV (20%) for a charged dopant in GaAs. In 5, a longer line changed it by 0.016 eV (1%) on average. In 29 random cases, two searches from different seeds, one twice as wide and neither with exchanges of atoms, gave main values within 0.05 eV in 25. For a vacancy and an interstitial in SiC they differed by 0.6 and 0.7 eV (19 and 66%). In 6 cases the energy at some charge differed by over 0.1 eV, so the other charges and the levels are less sure. On 67 bindings in 14 semiconductors, r²SCAN in VASP differed by 0.024 eV (2%) on average, and at most by 0.18 eV (43%), for Cu in InP. That leaves out five in which VASP ended in another spin state, and those in which it gave no value. In 58 tests of r²SCAN, PBEsol and RPBE on small cells, these settings gave forces within 0.5% of those at 600 eV with the default cores.", "doubts": ["Some of these results are doubtful; see the notes after them."], "charge": {"at_the_core": 0, "in_the_perfect_crystal": 0}, "binding_energy_eV": {"r²SCAN": 1.3, "HSE06": 1.36, "dielectric-dependent r²SCAN hybrid": 1.27}, "agreement": "All find attraction. They span 0.09 eV, or 7% of their mean size.", "by_charge": {"+2": {"r²SCAN at the core": "leaves holes in a band", "r²SCAN in the perfect crystal": "leaves holes in a band"}, "0": {"r²SCAN at the core": "6 Ge at 2.55–3.11 Å, 0.0 μB", "r²SCAN in the perfect crystal": "4 Ge at 2.61 Å, 0.0 μB", "binding_eV": {"r²SCAN": 1.3, "HSE06": 1.36}}, "−1": {"r²SCAN at the core": "6 Ge at 2.63–3.14 Å, 1.0 μB", "r²SCAN in the perfect crystal": "not calculated"}, "−2": {"r²SCAN at the core": "6 Ge at 2.62–3.13 Å, 0.0 μB", "r²SCAN in the perfect crystal": "leaves electrons in a band"}}, "charge_levels": {"about": "Transitions between the charges that count, in eV above the perfect crystal's valence edge, so with no shallow, hydrogen-like ones. HSE06 has only the charges that r²SCAN makes stable, or nearly so, in or near its gap, at the core or in the crystal. The core's are given only within the window in which the clean core stays neutral, as judged by the clean array's bands and by opening a bond to trap two carriers.", "r²SCAN": {"crystal's_gap": 0.34, "in_the_perfect_crystal": "none found", "window": [0.02, 0.24], "at_the_core": "none found", "binding_eV_with_the_Fermi_level_at_the_window's_ends": [1.3, 1.31]}, "HSE06": {"crystal's_gap": 0.77, "in_the_perfect_crystal": "none found", "window": [0.04, 0.61], "at_the_core": {"0/−1": 0.46, "−1/−2": 0.56}, "binding_eV_with_the_Fermi_level_at_the_window's_ends": [1.36, 1.56]}}, "by_place": {"about": "r²SCAN's binding at each unlike place that it relaxed, with the charge 0 there and in the perfect crystal.", "columns": ["x from the core's middle (Å)", "y", "the clean site's volume (% over the crystal's)", "nearest atoms", "binding (eV)"], "rows": [[0.1, 0.0, 2.6, "6 Ge at 2.55–3.11 Å", 1.3], [0.2, 0.2, 2.5, "5 Ge at 2.55–2.84 Å", 1.27], [0.2, -0.2, 2.6, "6 Ge at 2.64–3.17 Å", 1.17], [-1.3, -1.0, 1.5, "7 Ge at 2.56–3.06 Å", 1.13], [1.3, -0.7, 1.5, "6 Ge at 2.62–2.97 Å", 1.07], [1.4, -0.8, 0.6, "6 Ge at 2.57–3.08 Å", 1.0], [1.4, 0.8, 2.6, "6 Ge at 2.57–3.10 Å", 0.86], [2.4, 3.5, 7.2, "4 Ge at 2.62–2.68 Å", 0.64], [-9.2, 9.4, 0.2, "4 Ge at 2.61 Å", 0.02, "between the dislocations"], [-2.2, -3.1, -5.8, "6 Ge at 2.51–2.93 Å", -0.08]]}, "structures_in_r²SCAN": {"about": "Of the main states. Atoms are given in Å from the guest, with z along the line, and at the core y normal to {111}. The crystal's nearest neighbours are 2.46 Å apart. A Löwdin charge depends on its basis, and suits only a comparison of the two places.", "clean_core": {"period_ang": 8.03, "in_8.03_ang_of_line": {"rings_of_3_4_5_or_7_atoms": {"5": 4, "7": 8}, "atoms_without_their_four_usual_neighbours": {}}, "shortest_and_longest_bonds_ang": {"Ge–Ge": [2.4, 2.58]}, "least_and_greatest_bond_angle_deg": [94, 134]}, "at_the_core": {"ang_from_the_core's_middle": 0.1, "side": "level with its middle", "clean_site's_Voronoi_volume_percent_over_the_crystal's": 2.6, "clean_site's_neighbours": {"Ge": 4}, "electron's_potential_energy_at_the_clean_site_over_the_far_atoms'_eV": 0.01, "nearest_atoms": "6 Ge at 2.55–3.11 Å", "ang_off_its_site": 0.92, "host_atoms_that_moved_over_0.3_bonds": 1, "Lowdin_charge_e": 0.76, "moment_added_to_the_cell_muB": 0.0, "atoms": ["Hf 0.00 0.00 0.00", "Ge 0.04 -0.75 -2.44", "Ge 0.96 -0.45 2.39", "Ge 0.04 2.67 -0.49", "Ge -2.66 -0.58 -0.66", "Ge 2.73 -0.56 -0.62", "Ge 0.10 -2.77 1.42", "Ge -0.71 0.34 3.94", "Ge -1.21 3.58 1.46", "Ge 1.17 -3.88 -0.53", "Ge 0.11 -3.16 -2.61", "Ge -3.91 0.34 1.32", "Ge 2.41 3.55 -0.58", "Ge 4.15 0.31 1.24"]}, "in_the_perfect_crystal": {"nearest_atoms": "4 Ge at 2.61 Å", "ang_off_its_site": 0.01, "host_atoms_that_moved_over_0.3_bonds": 0, "Lowdin_charge_e": 0.92, "moment_added_to_the_cell_muB": 0.0, "relaxation_volume_from_the_cell's_pressure_ang3": 14.4, "atoms": ["Hf 0.00 0.00 0.00", "Ge 1.24 -0.88 -2.12", "Ge 1.24 -0.88 2.12", "Ge 0.01 2.61 0.00", "Ge -2.46 -0.88 0.00", "Ge 0.01 -0.01 4.05", "Ge 0.01 -0.01 -4.05", "Ge -3.52 -0.01 2.03", "Ge -1.17 3.32 2.03", "Ge -1.17 3.32 -2.03", "Ge -3.52 -0.01 -2.03", "Ge 2.35 3.32 0.00", "Ge -2.35 -3.32 0.00", "Ge 3.53 -0.01 -2.04", "Ge 3.53 -0.01 2.04", "Ge 1.18 -3.32 2.03", "Ge 1.18 -3.32 -2.04"]}}, "notes_on_the_results": {"doubts": ["Our DFT code warned of gap_may_close in HSE06 and the dielectric-dependent r²SCAN hybrid."]}, "run_times": ["r²SCAN relaxation of the host alone in the dipole's cell, with a search for lower electronic states, in our DFT code (576 atoms): 376 s on 32 vCPUs (AMD EPYC).", "a search of a defect's sites and shapes, with the learned potential PET-MAD, 2 runs (576 atoms): 279 to 385 s each on 16 vCPUs (AMD EPYC).", "r²SCAN relaxation of the defect in the dipole's cell, with a search for lower electronic states, in our DFT code, 20 runs (576 atoms): 37 to 68 s each on one H100.", "relaxations with a learned potential, and not DFT, 7 runs (576 atoms): 6 to 17 s each on one shared H100.", "r²SCAN relaxation of the host after the guest has left, in the dipole's cell, with a search for lower electronic states, in our DFT code, 5 runs (576 atoms): 31 to 35 s each on one H100.", "HSE06 single point of the defect in the dipole's cell, with a search for lower electronic states, in our DFT code, 3 runs (576 atoms): 60 to 64 s each on one H100.", "HSE06 single point of the host alone in the dipole's cell, with a search for lower electronic states, in our DFT code (576 atoms): 48 s on one H200.", "r²SCAN relaxation of carriers that the clean core traps, in the dipole's cell, with a search for lower electronic states, in our DFT code, 2 runs (576 atoms): 417 to 443 s each on 32 vCPUs (AMD EPYC).", "dielectric-dependent r²SCAN hybrid single point of the defect in the dipole's cell, with a search for lower electronic states, in our DFT code (576 atoms): 73 s on one H100.", "dielectric-dependent r²SCAN hybrid single point of the host alone in the dipole's cell, with a search for lower electronic states, in our DFT code (576 atoms): 61 s on one H200.", "r²SCAN relaxation of the host alone in the perfect supercell, with a search for lower electronic states, in our DFT code (576 atoms): 359 s on 32 vCPUs (AMD EPYC).", "r²SCAN relaxation of the defect in the perfect supercell, with a search for lower electronic states, in our DFT code (576 atoms): 712 s on 32 vCPUs (AMD EPYC).", "r²SCAN relaxation of the defect in the perfect supercell, with a search for lower electronic states, in our DFT code, 6 runs (576 atoms): 38 to 65 s each on one H100.", "HSE06 single point of the defect in the perfect supercell, with a search for lower electronic states, in our DFT code (576 atoms): 60 s on one H100.", "HSE06 single point of the host alone in the perfect supercell, with a search for lower electronic states, in our DFT code (576 atoms): 46 s on one H200.", "dielectric-dependent r²SCAN hybrid single point of the defect in the perfect supercell, with a search for lower electronic states, in our DFT code (576 atoms): 69 s on one H100.", "dielectric-dependent r²SCAN hybrid single point of the host alone in the perfect supercell, with a search for lower electronic states, in our DFT code (576 atoms): 62 s on one H200."]}